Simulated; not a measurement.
{"material": "amorphous In₅₆Ga₃₀Zn₁₄ oxide", "family": "amorphous oxide semiconductors", "design": {"base": "In", "second": "Ga", "second_percent": 30, "third": "Zn", "third_percent": 14, "fourth": null, "fourth_percent": 0}, "nominal_atomic_percent": {"Ga": 12.35, "In": 23.05, "O": 58.85, "Zn": 5.76}, "method": "One cell of this glass, which learned potentials quenched from the melt and DFT then relaxed. One cell's values scatter about the glass's. Springs kept the hot anions from pairing. So fast a quench leaves more disorder than a real glass has, and the composition may really crystallise or unmix. VASP then calculated the cells in r²SCAN+rVV10 at one k-point, without spin. A cell counts as relaxed if no force is over 0.15 eV/Å. A learned potential proposes how the ions follow a strain or a field, and directions in which it slides are pinned. That can leave one cell's modulus a fifth too high. The moduli are Voigt's averages, an upper bound. Neighbours are counted within 1.32 times the cation's usual distance to its three nearest anions, and their means are over the cations. The mean bond length averages each kind of bond's median. The formation energy is from the elements' crystals and molecules, whose runs had their own cutoff and k-meshes, with no correction. The electrons' responses are plain r²SCAN's. ε∞ is from our DFT code, by perturbation theory on a 3×3×3 mesh, with the cells as VASP had relaxed them. The ions' part of κ is VASP's, with Born charges from a finite field at one k-point. The spectrum is VASP's, of independent electrons on a 3×3×3 mesh, with the empty bands raised by HSE06's shift. Tauc's line is fitted where α is 30,000 to 200,000 per cm, and no gap is given where it ends well below the cells' lowest transitions. The index is at 633 nm, from our DFT code's ε∞, with that spectrum's dispersion.", "check_against_measurements": {"summary": "Against measurements on dense films and bulk glasses of oxides and oxynitrides, this method's mean error, and its root-mean-square error in a change, were: density 1% low and 5% (45 cases); Young's modulus 18% low and 21% (29 cases); index 1% high and 3% (34 cases); dielectric constant κ 3% low and 37% (76 cases); Tauc gap 13% low and 23% (31 cases, and 1 with no value). Over amorphous materials of all sorts, they were 1% high and 2% for 50 bond lengths, and 1% high and 13% for 53 coordination numbers. No formation energy or thermal conductivity was compared. Those cases had ε∞ from VASP's finite field at one k-point, so the index and κ with our DFT code's ε∞ haven't been compared with measurements.", "properties": {"density": {"bar": "met", "least_change_taken_as_resolved": "12%"}, "Young's modulus": {"bar": "missed, with an error in a change of 21% (23% among films), against a bar of 11% and 64% for predicting no change", "least_change_taken_as_resolved": "26%"}, "refractive index": {"bar": "missed, with an error in a change of 4.1% among films, against a bar of 3.5% and 19% for predicting no change", "least_change_taken_as_resolved": "7%"}, "dielectric constant κ": {"bar": "missed, with an error in a change of 37% (45% among films), against a bar of 15% and 90% for predicting no change", "least_change_taken_as_resolved": "57%"}, "mean bond length": {"bar": "missed, with an error in a change of 2.7% among films, against a bar of 2% and 22% for predicting no change", "least_change_taken_as_resolved": "4%"}, "mean coordination number": {"bar": "missed, with an error in a change of 13% (15% among films), against a bar of 10% and 69% for predicting no change", "least_change_taken_as_resolved": "17%"}}}, "atoms_in_the_cell": {"Ga": 12, "In": 24, "O": 60, "Zn": 6}, "density_g_per_cm3": 6.238, "youngs_modulus_gpa": 100.511, "mean_coordination": 5.048, "mean_bond_length_angstrom": 2.064, "formation_energy_ev_per_atom": -1.799, "static_dielectric_constant": 14.32, "refractive_index": 2.128, "bulk_modulus_gpa": 100.498, "shear_modulus_gpa": 37.692, "electronic_dielectric_constant": 4.256, "hse06_gap_between_levels_at_gamma_ev": 2.191, "failures": [], "structure_from_the_learned_potential": {"cubic_cell_side_angstrom": 10.986, "positions_angstrom": {"Ga": [[6.795, 4.976, 0.452], [0.122, 1.212, 9.802], [9.914, 5.871, 9.63], [9.153, 6.205, 6.628], [7.374, 9.87, 0.163], [4.718, 0.645, 5.215], [5.059, 3.388, 8.819], [3.877, 6.185, 9.67], [4.686, 10.734, 2.013], [10.837, 7.861, 4.056], [6.426, 0.078, 8.22], [1.471, 9.899, 2.479]], "In": [[1.91, 6.568, 1.722], [9.534, 1.12, 1.3], [6.788, 8.9, 6.227], [7.816, 6.764, 3.444], [6.868, 7.14, 8.981], [1.185, 2.435, 1.931], [2.064, 6.141, 5.522], [9.905, 8.34, 0.732], [7.533, 10.456, 3.31], [10.005, 4.833, 1.905], [1.757, 0.277, 7.106], [5.14, 7.654, 1.014], [0.303, 8.255, 7.539], [9.18, 0.702, 6.735], [4.048, 8.523, 7.596], [3.282, 1.104, 10.001], [8.076, 3.406, 8.587], [2.017, 9.076, 10.351], [5.509, 5.87, 6.192], [0.269, 3.314, 7.472], [1.672, 4.254, 10.423], [2.996, 3.073, 5.067], [7.142, 3.296, 3.002], [9.811, 3.44, 4.791]], "O": [[4.757, 1.551, 8.657], [7.886, 2.651, 4.75], [1.498, 1.838, 8.538], [4.793, 6.585, 8.108], [2.878, 0.906, 5.533], [9.787, 0.066, 10.386], [3.548, 4.346, 9.178], [9.326, 5.258, 3.865], [6.914, 0.232, 10.034], [2.82, 9.998, 8.383], [3.883, 6.666, 2.271], [8.162, 10.062, 7.583], [9.812, 2.105, 8.466], [7.511, 1.39, 1.927], [4.928, 7.911, 5.794], [8.11, 5.317, 9.586], [9.723, 6.992, 8.209], [2.139, 7.455, 7.084], [6.438, 3.35, 10.166], [6.128, 4.141, 7.463], [8.692, 10.03, 1.527], [0.414, 0.456, 2.396], [8.93, 0.021, 4.719], [10.389, 7.305, 5.76], [4.692, 1.123, 0.803], [2.668, 2.701, 0.305], [7.413, 6.834, 6.842], [0.207, 4.664, 9.061], [7.364, 1.674, 7.515], [5.634, 10.726, 6.491], [7.377, 8.611, 4.279], [10.853, 2.441, 0.207], [9.351, 4.367, 6.775], [3.191, 9.784, 2.027], [2.27, 6.234, 10.617], [0.087, 8.645, 9.65], [1.328, 4.15, 5.86], [5.993, 9.527, 1.36], [6.471, 5.344, 4.323], [1.087, 4.626, 1.568], [3.805, 5.101, 5.047], [10.927, 10.306, 7.22], [1.615, 0.126, 10.652], [1.001, 8.509, 1.287], [5.986, 9.038, 8.393], [5.001, 2.464, 5.087], [10.821, 1.793, 5.773], [5.612, 6.117, 10.494], [6.924, 6.603, 1.586], [1.258, 6.697, 3.728], [9.63, 7.661, 2.724], [5.477, 0.04, 3.639], [5.522, 4.064, 1.891], [10.221, 6.293, 0.369], [8.166, 4.074, 1.312], [10.245, 2.806, 2.824], [2.861, 2.58, 3.092], [0.74, 9.495, 4.151], [3.895, 8.171, 10.301], [8.161, 8.427, 10.285]], "Zn": [[6.563, 2.791, 6.102], [9.366, 9.685, 9.079], [10.766, 0.265, 4.304], [6.491, 1.711, 0.223], [4.092, 2.858, 1.632], [4.831, 5.406, 3.288]]}}, "structure_relaxed_by_dft": {"cubic_cell_side_angstrom": 10.959, "positions_angstrom": {"Ga": [[6.787, 4.954, 0.446], [0.117, 1.212, 9.774], [9.886, 5.864, 9.62], [9.126, 6.19, 6.604], [7.364, 9.849, 0.155], [4.707, 0.656, 5.188], [5.046, 3.381, 8.794], [3.858, 6.186, 9.637], [4.677, 10.702, 1.997], [10.819, 7.858, 4.053], [6.381, 0.096, 8.207], [1.479, 9.87, 2.483]], "In": [[1.898, 6.548, 1.721], [9.501, 1.121, 1.303], [6.767, 8.889, 6.207], [7.809, 6.735, 3.436], [6.846, 7.128, 8.959], [1.196, 2.407, 1.907], [2.052, 6.138, 5.525], [9.883, 8.321, 0.732], [7.52, 10.409, 3.297], [9.993, 4.791, 1.9], [1.725, 0.287, 7.066], [5.132, 7.636, 1.009], [0.291, 8.241, 7.543], [9.139, 0.697, 6.706], [4.03, 8.523, 7.58], [3.27, 1.078, 9.954], [8.058, 3.403, 8.56], [2.008, 9.054, 10.347], [5.495, 5.863, 6.169], [0.278, 3.31, 7.458], [1.67, 4.246, 10.395], [2.99, 3.076, 5.03], [7.11, 3.273, 3.026], [9.826, 3.437, 4.788]], "O": [[4.756, 1.536, 8.619], [7.907, 2.636, 4.76], [1.51, 1.848, 8.515], [4.777, 6.573, 8.07], [2.873, 0.936, 5.526], [9.744, 0.075, 10.363], [3.529, 4.338, 9.149], [9.336, 5.254, 3.864], [6.898, 0.245, 10.013], [2.799, 10.005, 8.366], [3.873, 6.636, 2.25], [8.128, 10.03, 7.555], [9.792, 2.102, 8.443], [7.475, 1.376, 1.943], [4.902, 7.9, 5.77], [8.083, 5.301, 9.58], [9.68, 6.984, 8.194], [2.129, 7.44, 7.1], [6.423, 3.346, 10.144], [6.121, 4.142, 7.445], [8.683, 10.008, 1.523], [0.411, 0.442, 2.381], [8.918, 10.947, 4.71], [10.381, 7.292, 5.758], [4.674, 1.105, 0.77], [2.667, 2.684, 0.28], [7.387, 6.822, 6.817], [0.216, 4.672, 9.03], [7.346, 1.673, 7.498], [5.601, 10.701, 6.474], [7.345, 8.572, 4.264], [10.814, 2.459, 0.201], [9.327, 4.35, 6.769], [3.189, 9.73, 1.966], [2.248, 6.238, 10.589], [0.076, 8.615, 9.656], [1.292, 4.143, 5.811], [5.994, 9.497, 1.368], [6.465, 5.308, 4.311], [1.107, 4.598, 1.577], [3.786, 5.09, 5.044], [10.877, 10.286, 7.239], [1.592, 0.131, 10.636], [0.992, 8.481, 1.3], [5.956, 9.025, 8.389], [5.014, 2.478, 5.02], [10.821, 1.762, 5.767], [5.591, 6.102, 10.464], [6.913, 6.577, 1.581], [1.271, 6.694, 3.724], [9.597, 7.677, 2.731], [5.464, 0.024, 3.626], [5.511, 4.045, 1.883], [10.198, 6.269, 0.394], [8.152, 4.037, 1.33], [10.234, 2.777, 2.828], [2.869, 2.528, 3.072], [0.776, 9.488, 4.18], [3.89, 8.169, 10.263], [8.138, 8.392, 10.259]], "Zn": [[6.553, 2.79, 6.083], [9.329, 9.671, 9.05], [10.752, 0.279, 4.293], [6.479, 1.719, 0.231], [4.087, 2.848, 1.602], [4.814, 5.388, 3.281]]}}, "run_times": ["r²SCAN response to a field in our DFT code, 4 runs (102 atoms): 27 to 31 s each on one H100."]}